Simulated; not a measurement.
{"formula": "MgAu2Bi", "space_group": "P4/mmm", "property": "plasma frequency and Fermi velocity", "method": {"name": "r²SCAN", "program": "The DFT code and BoltzTraP2 26.3.1", "known_error": "In our tests on 28 metals, its plasma frequencies missed the measured ones by 13% in the median and were mostly too high, most of all in the magnets Fe and FeSn, at 1.7 and 2.6 times the measured."}, "notes": ["BoltzTraP2 interpolated the bands from 228 irreducible k-points. The sums over the Fermi surface are at 300 K, without spin–orbit coupling. The plasma frequency is Drude's, unscreened. All electrons are taken to have one mean free path λ, which isn't calculated. Correlations that make electrons heavier are left out."], "values": {"plasma_frequency_eV": 6.73, "rms_fermi_velocity_1e5_m_per_s": 10.9, "resistivity_times_mean_free_path_1e-16_ohm_m2": 12.5, "lowest_plasma_frequency_eV": 6.52, "highest_plasma_frequency_eV": 6.83, "resistivity_times_mean_free_path_along_best_axis_1e-16_ohm_m2": 12.0, "resistivity_times_mean_free_path_along_worst_axis_1e-16_ohm_m2": 13.6}, "structure": {"cell": {"a": 3.45, "c": 7.007}, "sites": [["Mg", "1a", 0, 0, 0], ["Au", "2h", 0.5, 0.5, 0.2028], ["Bi", "1b", 0, 0, 0.5]], "relaxed_in": "r²SCAN", "starting_structure": "a calculated one from the Alexandria database"}, "ground_state": {"method": "r²SCAN", "program": "dft", "energy_above_hull_meV_per_atom": 104, "magnetic_order": "none"}, "notes_on_the_results": {"notes": ["The plasma frequency is 6.83 eV in the ab plane and 6.52 along c, with a root mean square of 6.73. On their own k-mesh, these sums have 0.31 states per eV and atom at the Fermi level.", "The resistivity times λ is 12.0 × 10⁻¹⁶ Ω m² in the ab plane and 13.6 along c, with a harmonic mean of 12.5."]}, "run_times": {"this_property": ["r²SCAN single point with band energies, 3 runs (4 atoms, 512 k-points): from 10 s (bands at 105 k-points) to 14 s (bands at 320 k-points) on 4 vCPUs (AMD EPYC), summing to 37 s.", "BoltzTraP2, band interpolation and Boltzmann transport, 2 runs (4 atoms, 4 bands): 10 s (105 irreducible k-points) and 10 s (228 irreducible k-points) on 4 vCPUs (Intel Xeon).", "Together these used 3.8 vCPU-minutes."]}}